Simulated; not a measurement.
{"formula": "PtB", "space_group": "I4/mmm", "property": "orbital make-up of the electronic states", "method": {"name": "r²SCAN, with Löwdin's projections of the states", "program": "our DFT code", "known_error": "In our tests on 61 crystals, our DFT code and VASP agreed within 0.05 eV on a centre and 1 point on a share nine times in ten, but another choice of orbitals often changes a share by 10 to 60% of itself, and typically moves a centre by 0.1 eV, or by 0.3 for an early metal's d and 0.7 for a metal's p."}, "notes": ["Our DFT code projects the states on free atoms' orbitals, made orthogonal by Löwdin's method, and our own script averages over energy, so counts and shares are approximate.", "A shell's centre is the mean energy of the middle 80% of its filled states, over all its element's atoms, and its marks are the means around their 10% and 90% points. Its count includes its share of the bonds, so a formally empty shell has one too.", "Energies are from the Fermi level, and states are counted down to −12 eV, or −17 for B 2p. A shell may have gaps between its marks, so its centre is a mean and needn't be a level. Weight in a distant band can pull a mark far out, and the centre too.", "Densities of states are of both spins, and are converged to about 5%, except beside narrow peaks and in dips. Those at the Fermi level are averaged over about 0.1 eV, so beside a steep edge they take in its tail.", "The rest of the states lies in shells that aren't named, such as most elements' outer s, or in no orbital, as between the atoms. Most metals' empty p shells aren't projected on, so their neighbours' counts and shares take in part of that weight.", "These states are calculated without spin–orbit coupling, which would split Pt 5d."], "values": {"filled_shells": {"Pt 5d": {"electrons_per_atom": 8.7, "centre_eV": -4.6, "lower_mark_eV": -7.8, "upper_mark_eV": -2.4}, "B 2p": {"electrons_per_atom": 2.5, "centre_eV": -5.02, "lower_mark_eV": -8.4, "upper_mark_eV": -1.7}}, "states_at_the_fermi_level_per_eV_per_atom": 0.087, "mean_states_per_eV_per_atom_in_ranges_from_the_fermi_level": {"−1.5 to 0 eV": 0.12, "−0.3 to 0 eV": 0.076, "0 to 0.3 eV": 0.11, "0 to 1.5 eV": 0.28}, "shares_at_the_fermi_level_percent": {"B 2p": 55, "Pt 5d": 34, "the rest": 11}, "states_at_the_fermi_level_per_eV_per_atom_of_its_element": {"Pt 5d": 0.06, "B 2p": 0.095}}, "structure": {"cell": {"a": 3.817, "c": 7.508}, "sites": [["Pt", "4d", 0, 0.5, 0.25], ["B", "4e", 0, 0, 0.1137]], "relaxed_in": "r²SCAN", "starting_structure": "a calculated one from the Alexandria database"}, "ground_state": {"method": "r²SCAN", "program": "our DFT code", "energy_above_hull_meV_per_atom": 0, "magnetic_order": "none"}, "notes_on_the_results": {"notes": ["Within 1.5 eV of the Fermi level the density of states, per eV and atom and averaged over about 0.1 eV, is highest (0.40) at +0.70 eV. Within 1.5 eV of the Fermi level it is lowest (0.074) at −0.20 eV."]}, "run_times": {"this_property": ["Our DFT code, r²SCAN single point with density of states (4 atoms, 10×10×10 k-mesh, 19×19×19 k-mesh for the density of states): 19 s on 4 vCPUs (AMD EPYC)."]}}